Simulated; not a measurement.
{"formula": "PaSc2Fe2", "space_group": "Immm", "property": "orbital make-up of the electronic states", "method": {"name": "r²SCAN, with Löwdin's projections of the states", "program": "our DFT code", "known_error": "In our tests on 61 crystals, our DFT code and VASP agreed within 0.05 eV on a centre and 1 point on a share nine times in ten, but another choice of orbitals often changes a share by 10 to 60% of itself, and typically moves a centre by 0.1 eV, or by 0.3 for an early metal's d and 0.7 for a metal's p."}, "notes": ["Our DFT code projects the states on free atoms' orbitals, made orthogonal by Löwdin's method, and our own script averages over energy, so counts and shares are approximate.", "A shell's centre is the mean energy of the middle 80% of its filled states, over all its element's atoms, and its marks are the means around their 10% and 90% points. Its count includes its share of the bonds, so a formally empty shell has one too.", "Energies are from the Fermi level, and states are counted down to −12 eV, or −17 for Pa 6d and Sc 3d. A shell may have gaps between its marks, so its centre is a mean and needn't be a level. Weight in a distant band can pull a mark far out, and the centre too.", "In reality the 5f states of Pa are much changed by spin–orbit coupling and by correlation, which are left out, so their figures are only a rough guide.", "Densities of states are of both spins, and are converged to about 5%, except beside narrow peaks and in dips. Those at the Fermi level are averaged over about 0.1 eV, so beside a steep edge they take in its tail.", "The rest of the states lies in shells that aren't named, such as most elements' outer s, or in no orbital, as between the atoms. Most metals' empty p shells aren't projected on, so their neighbours' counts and shares take in part of that weight.", "The d shells of Pa and Sc are wide enough to take in part of the neighbours' states, so their weight in the filled states and at the Fermi level can be too high.", "The remaining notes are on the crystal's structure and ground state.", "Few compounds of Pa have been made, so a missing competing phase is likelier than usual.", "r²SCAN puts the magnetic metals Cr, Fe and Co too low in energy beside many of their compounds, so one that has been made can seem unstable, most of all where that element is among its competing phases.", "DFT can miss strong correlation in the 5f bands of protactinium, so the real states at the Fermi level may be quite different."], "structure": {"cell": {"a": 3.551, "b": 5.614, "c": 9.003}, "sites": [["Pa", "2a", 0, 0, 0], ["Sc", "4j", 0.5, 0, 0.302], ["Fe", "4h", 0, 0.2024, 0.5]], "relaxed_in": "r²SCAN", "starting_structure": "a calculated one from the Alexandria database"}, "values": {"filled_shells": {"Pa 6d": {"electrons_per_atom": 3.8, "centre_eV": -2.4, "lower_mark_eV": -3.9, "upper_mark_eV": -0.7}, "Pa 5f": {"electrons_per_atom": 1.8, "centre_eV": -1.36, "lower_mark_eV": -2.5, "upper_mark_eV": -0.4}, "Sc 3d": {"electrons_per_atom": 1.7, "centre_eV": -1.68, "lower_mark_eV": -3.2, "upper_mark_eV": -0.4}, "Fe 3d": {"electrons_per_atom": 7.0, "centre_eV": -1.86, "lower_mark_eV": -3.1, "upper_mark_eV": -0.8}}, "states_at_the_fermi_level_per_eV_per_atom": 0.56, "mean_states_per_eV_per_atom_in_ranges_from_the_fermi_level": {"−1.5 to 0 eV": 1.24, "−0.3 to 0 eV": 0.59, "0 to 0.3 eV": 0.88, "0 to 1.5 eV": 1.13}, "shares_at_the_fermi_level_percent": {"Fe 3d": 33, "Sc 3d": 33, "Pa 6d": 14, "Pa 5f": 12, "the rest": 8}, "states_at_the_fermi_level_per_eV_per_atom_of_its_element": {"Pa 6d": 0.4, "Pa 5f": 0.33, "Sc 3d": 0.46, "Fe 3d": 0.46}}, "ground_state": {"method": "r²SCAN", "program": "our DFT code", "energy_above_hull_meV_per_atom": 61, "magnetic_order": "none"}, "notes_on_the_results": {"notes": ["Within 1.5 eV of the Fermi level the density of states, per eV and atom and averaged over about 0.1 eV, is highest (2.16) at the lower end of that range. Within 1.5 eV of the Fermi level it is lowest (0.54) at −0.05 eV."]}, "run_times": {"this_property": ["Our DFT code, r²SCAN single point with density of states (5 atoms, 12×12×12 k-mesh, 22×22×22 k-mesh for the density of states): 21 s on 16 vCPUs (AMD EPYC)."]}}